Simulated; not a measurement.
{"material": "amorphous SiO₂/largely crystalline HfO₂ with an oxide layer of 75% Ge and 25% Mg", "family": "dipole layers between amorphous silica and largely crystalline hafnia", "design": {"dopant": "Mg", "codopant": "Ge", "share": 75}, "added_cations_1e14_per_cm2": {"Ge": 5.44, "Mg": 1.81}, "method": "Learned potentials made this structure. NEP89 quenched the two films, and PET-MAD relaxed them, and then, with every mass set to 25 u, melted the middle of the stack at 5000 K, held it at 3200 K for 4.5 ps, cooled it to 1400 K in 9 ps and then to 100 K, and relaxed it. r²SCAN at 500 eV (PAW, Γ point, dipole correction) then relaxed it for up to 12 steps, towards 0.12 eV/Å. Atoms tagged 0 stayed where the potentials put them, and those tagged 2 moved as one body. The undoped stacks' and crystalline oxides' values were calculated beforehand in the DFT code, with the same PAW files. A threshold shift is the vacuum step of a blank, which is the same stack with a layer of HfO₂, less this stack's.", "check_against_measurements": "This method missed its check: for six elements, differences between mean shifts were 0.32 V off, where 0.25 was allowed and predicting no change gives 0.44. That supports a large change's direction, and not its size. The other quantities are unchecked. No measured shift was compared for Ge.", "limits": "There is no silicon channel, gate metal or fixed charge, and the layer was put at the interface by hand. The potentials have no explicit long-range electrostatics. PET-MAD's energies favour large dipoles more than r²SCAN's do, so it probably exaggerates differences between layers. The slab's free faces can set its gap. The melt's height is fixed by an assumed volume for each oxide, which the added thickness mostly repeats.", "note": "This is one small glass. Its step scatters from glass to glass by 0.6 to 1.2 V, depending on the layer, so only the mean of many is a prediction. A state's shares are as the DFT code divides it among the atoms, and another division would give other shares.", "zero_of_the_shifts": "The blank only adds HfO₂ to HfO₂, which should shift nothing, yet its vacuum step lies 0.26 ± 0.05 V from that of the stack with no layer, for an unknown cause. So the zero of these shifts is unsure by about that much, and those from the blank were mostly more negative than the measured ones. This layer's mean shift is negative from the blank and positive from the stack with no layer, so the calculation doesn't show which way it moves a threshold.", "threshold_shift_of_all_cells_V": {"mean": -0.193, "standard_error": 0.07, "cells": 127, "mean_from_the_stack_with_no_layer": 0.063}, "r2SCAN": {"vacuum_step_hafnia_less_silica_eV": -2.023, "slab_gap_eV": 3.859, "highest_filled_state_shares": {"Si": 0.03, "O": 0.95, "Hf": 0.0, "Ge": 0.01, "Mg": 0.01}, "lowest_empty_state_shares": {"Si": 0.03, "O": 0.58, "Hf": 0.1, "Ge": 0.27, "Mg": 0.02}, "threshold_shift_V": 0.423, "largest_force_left_eV_per_angstrom": 0.106, "dopants": {"Ge": {"effective_coordination_number": 4.04, "oxygen_bond_angstrom": 1.765, "share_of_its_oxygens_on_Si": 0.38, "share_of_its_oxygens_on_Hf": 0.43}, "Mg": {"effective_coordination_number": 3.53, "oxygen_bond_angstrom": 1.978, "share_of_its_oxygens_on_Si": 0.62, "share_of_its_oxygens_on_Hf": 0.38}}, "Si_O_Si_bridges": 41, "oxygens_on_one_Si": 14, "O_O_bonds": 0}, "structure_from_the_learned_potentials": {"cell_angstrom": [10.5, 10.5, 29.0], "elements": "Si Si Si Si O Si O O O O O O O O Si O Si O O O O Si Si O Si O Si Si O Si O Si O O Si O O Si Si O Si O O O Si O Si O O O O O O O O Si O O O Si O O O O O O Si O O O Si O O O O Hf Hf Hf O O Hf O Hf O Hf O O Hf O O Hf Hf O O Hf Hf O O Hf Hf O O O O Hf O O Hf O Hf O O Hf O O O O O O O Hf O O O O Hf Hf O O O O O Hf Hf O O O O O O O O Hf Hf O Ge O O Mg O O Mg O Ge Ge O O Ge O O O O O O Ge Ge", "tags": "1011010101001010100110011001000000101001000111001101111100101101010111101222222221111221111221211111112211122121212122121112112122111222121222221111111111111111111111", "positions_angstrom": [[6.07, 0.203, 15.147], [0.029, 0.477, 6.356], [5.824, 2.895, 16.413], [1.886, 0.518, 10.027], [0.359, 4.674, 5.716], [7.142, 2.798, 11.165], [9.82, 3.483, 7.739], [7.287, 1.188, 11.339], [0.684, 6.24, 7.926], [6.653, 9.111, 11.445], [0.181, 1.954, 5.704], [3.672, 9.9, 8.008], [9.994, 7.202, 10.522], [10.15, 7.222, 5.727], [4.674, 3.89, 9.646], [7.643, 7.976, 5.805], [10.337, 6.074, 9.351], [6.54, 6.491, 7.603], [8.519, 3.264, 5.436], [5.764, 10.457, 9.497], [4.306, 8.388, 12.332], [5.299, 6.483, 8.615], [2.772, 0.63, 7.406], [2.782, 7.04, 13.877], [7.049, 10.353, 10.489], [7.267, 3.893, 7.658], [9.726, 9.904, 8.877], [3.682, 6.894, 12.551], [4.418, 3.445, 8.107], [9.18, 8.419, 6.232], [9.658, 9.838, 5.556], [4.358, 3.107, 6.537], [4.987, 6.878, 5.525], [2.139, 1.494, 8.634], [2.065, 4.786, 11.091], [1.559, 10.446, 6.564], [5.845, 10.363, 13.563], [0.732, 6.16, 6.296], [6.57, 6.749, 6.015], [4.961, 7.967, 9.333], [3.713, 6.039, 6.187], [9.44, 8.628, 7.851], [3.912, 6.239, 7.791], [3.21, 3.966, 10.305], [4.427, 9.524, 9.368], [4.968, 5.868, 12.635], [8.556, 4.02, 8.613], [9.779, 0.637, 7.8], [4.662, 3.86, 15.979], [10.375, 6.357, 13.059], [2.232, 6.563, 5.794], [7.299, 3.429, 12.655], [5.436, 5.341, 9.717], [6.5, 7.909, 13.748], [8.232, 3.274, 10.02], [9.358, 7.202, 12.047], [7.074, 5.351, 5.365], [8.817, 5.601, 8.936], [5.646, 2.961, 10.523], [9.993, 3.36, 6.127], [0.748, 4.989, 10.168], [1.517, 1.392, 11.33], [3.708, 4.437, 5.839], [0.64, 9.986, 9.679], [3.584, 1.677, 6.448], [1.694, 3.948, 12.442], [7.146, 3.866, 6.033], [7.945, 6.256, 12.081], [3.23, 10.097, 10.378], [8.437, 9.988, 9.794], [5.748, 8.986, 12.75], [5.812, 2.971, 5.803], [2.171, 2.909, 19.189], [0.795, 6.56, 23.582], [7.799, 6.56, 23.575], [4.298, 10.441, 22.105], [6.047, 2.605, 23.205], [7.798, 10.443, 22.106], [6.048, 4.076, 21.812], [9.55, 6.604, 21.62], [9.547, 2.605, 23.212], [6.614, 5.468, 14.794], [4.414, 8.99, 17.373], [8.682, 7.059, 15.401], [0.682, 9.455, 17.717], [6.049, 6.604, 21.619], [9.548, 4.076, 21.821], [0.987, 4.196, 18.318], [4.724, 10.252, 15.88], [4.384, 5.432, 20.025], [7.824, 9.265, 17.914], [7.798, 5.191, 22.102], [7.794, 3.753, 23.632], [2.503, 5.494, 17.921], [0.798, 5.193, 22.108], [8.14, 4.076, 18.312], [4.261, 0.501, 20.029], [7.714, 7.834, 19.413], [8.468, 2.853, 14.313], [2.472, 1.027, 19.307], [3.487, 7.469, 16.402], [1.021, 6.166, 15.631], [2.544, 1.356, 21.623], [2.547, 9.329, 21.821], [9.386, 1.305, 19.513], [1.328, 0.956, 17.224], [7.47, 10.027, 15.694], [0.796, 10.443, 22.108], [6.05, 1.353, 21.622], [6.091, 6.537, 19.505], [2.544, 6.607, 21.624], [7.644, 2.523, 19.509], [4.298, 5.192, 22.104], [9.671, 5.416, 18.021], [4.299, 6.558, 23.578], [6.781, 5.62, 17.686], [9.547, 9.327, 21.816], [4.298, 3.75, 23.631], [6.431, 7.945, 16.824], [6.048, 9.325, 21.815], [6.066, 1.169, 19.441], [7.803, 0.029, 19.932], [7.775, 5.286, 19.982], [0.797, 1.31, 23.583], [1.108, 8.923, 15.817], [9.702, 6.89, 19.376], [2.548, 2.605, 23.208], [7.394, 3.429, 16.548], [7.796, 9.002, 23.633], [0.794, 9.003, 23.633], [0.706, 0.238, 19.888], [0.845, 5.469, 19.998], [2.737, 6.656, 19.486], [2.546, 7.855, 23.209], [4.298, 9.0, 23.632], [0.798, 3.753, 23.635], [9.79, 2.423, 12.887], [7.798, 1.31, 23.582], [2.749, 9.726, 18.184], [4.297, 1.308, 23.577], [2.548, 4.077, 21.819], [9.547, 1.356, 21.626], [6.048, 7.854, 23.205], [9.547, 7.854, 23.206], [1.396, 3.542, 16.397], [1.013, 2.337, 12.726], [5.991, 10.039, 18.252], [9.881, 2.919, 18.463], [8.304, 8.817, 14.39], [2.7, 6.263, 11.44], [4.478, 7.747, 19.073], [3.013, 4.695, 16.178], [1.046, 7.909, 19.179], [7.084, 6.468, 16.153], [0.851, 1.943, 15.832], [9.385, 0.098, 17.902], [9.549, 8.134, 17.729], [10.023, 6.003, 14.724], [9.653, 1.736, 15.508], [9.366, 4.45, 14.923], [1.684, 1.746, 14.264], [9.156, 8.616, 12.727], [6.269, 1.828, 15.172], [5.466, 2.195, 17.847], [6.596, 6.178, 13.173], [2.094, 7.57, 15.379]]}, "structure_after_r2SCAN": {"cell_angstrom": [10.5, 10.5, 29.0], "elements": "Si Si Si Si O Si O O O O O O O O Si O Si O O O O Si Si O Si O Si Si O Si O Si O O Si O O Si Si O Si O O O Si O Si O O O O O O O O Si O O O Si O O O O O O Si O O O Si O O O O Hf Hf Hf O O Hf O Hf O Hf O O Hf O O Hf Hf O O Hf Hf O O Hf Hf O O O O Hf O O Hf O Hf O O Hf O O O O O O O Hf O O O O Hf Hf O O O O O Hf Hf O O O O O O O O Hf Hf O Ge O O Mg O O Mg O Ge Ge O O Ge O O O O O O Ge Ge", "tags": "1011010101001010100110011001000000101001000111001101111100101101010111101222222221111221111221211111112211122121212122121112112122111222121222221111111111111111111111", "positions_angstrom": [[6.385, -0.016, 15.02], [0.029, 0.477, 6.356], [6.1, 2.664, 16.198], [1.896, 0.452, 9.968], [0.359, 4.674, 5.716], [7.137, 2.769, 11.093], [9.82, 3.483, 7.739], [7.241, 1.173, 11.414], [0.684, 6.24, 7.926], [6.67, 8.944, 11.316], [0.181, 1.954, 5.704], [3.672, 9.9, 8.008], [10.176, 7.224, 10.418], [10.15, 7.222, 5.727], [4.662, 3.872, 9.635], [7.643, 7.976, 5.805], [10.371, 6.032, 9.322], [6.54, 6.491, 7.603], [8.519, 3.264, 5.436], [5.762, 10.458, 9.532], [4.432, 8.018, 12.482], [5.299, 6.483, 8.615], [2.772, 0.63, 7.406], [3.31, 6.242, 14.095], [7.045, 10.312, 10.528], [7.267, 3.893, 7.658], [9.726, 9.904, 8.877], [3.952, 6.459, 12.586], [4.418, 3.445, 8.107], [9.18, 8.419, 6.232], [9.658, 9.838, 5.556], [4.358, 3.107, 6.537], [4.987, 6.878, 5.525], [2.139, 1.494, 8.634], [2.055, 4.685, 11.095], [1.559, 10.446, 6.564], [6.177, 9.93, 13.52], [0.732, 6.16, 6.296], [6.57, 6.749, 6.015], [4.96, 7.958, 9.329], [3.713, 6.039, 6.187], [9.44, 8.628, 7.851], [3.912, 6.239, 7.791], [3.21, 3.871, 10.319], [4.434, 9.512, 9.368], [5.227, 5.468, 12.42], [8.556, 4.02, 8.613], [9.779, 0.637, 7.8], [4.966, 3.614, 15.701], [10.651, 6.436, 12.978], [2.232, 6.563, 5.794], [7.301, 3.631, 12.513], [5.423, 5.322, 9.701], [6.757, 7.423, 13.538], [8.253, 3.211, 9.989], [9.552, 7.157, 11.932], [7.074, 5.351, 5.365], [8.817, 5.601, 8.936], [5.652, 2.922, 10.471], [9.993, 3.36, 6.127], [0.763, 4.932, 10.152], [1.482, 1.36, 11.203], [3.708, 4.437, 5.839], [0.665, 9.919, 9.623], [3.584, 1.677, 6.448], [1.623, 3.842, 12.422], [7.146, 3.866, 6.033], [8.292, 6.058, 11.897], [3.232, 10.048, 10.384], [8.455, 10.067, 9.815], [5.954, 8.559, 12.694], [5.812, 2.971, 5.803], [2.594, 2.713, 18.884], [1.25, 6.3, 23.276], [8.253, 6.299, 23.269], [4.753, 10.181, 21.799], [6.502, 2.345, 22.899], [8.252, 10.182, 21.8], [6.502, 3.816, 21.506], [10.004, 6.344, 21.314], [10.001, 2.345, 22.906], [6.997, 5.089, 14.603], [4.806, 8.832, 17.235], [8.908, 6.914, 15.253], [1.113, 9.267, 17.443], [6.504, 6.343, 21.314], [10.003, 3.816, 21.515], [1.431, 3.991, 17.977], [5.032, 10.169, 15.791], [4.833, 5.176, 19.708], [8.264, 9.037, 17.649], [8.253, 4.93, 21.796], [8.248, 3.493, 23.326], [2.958, 5.247, 17.559], [1.253, 4.932, 21.802], [8.572, 3.867, 18.048], [4.707, 0.249, 19.748], [8.156, 7.577, 19.121], [8.632, 2.739, 14.332], [2.915, 0.845, 19.072], [3.773, 7.375, 16.347], [1.219, 6.033, 15.569], [2.999, 1.096, 21.317], [3.001, 9.069, 21.515], [9.833, 1.083, 19.208], [1.688, 0.759, 16.938], [7.786, 9.827, 15.579], [1.25, 10.183, 21.802], [6.504, 1.093, 21.316], [6.512, 6.322, 19.203], [2.998, 6.347, 21.318], [8.078, 2.279, 19.191], [4.752, 4.931, 21.798], [10.09, 5.207, 17.731], [4.754, 6.298, 23.272], [7.167, 5.377, 17.42], [10.001, 9.067, 21.51], [4.753, 3.49, 23.325], [6.686, 7.701, 16.613], [6.503, 9.065, 21.51], [6.505, 0.945, 19.172], [8.268, -0.205, 19.649], [8.2, 5.032, 19.694], [1.252, 1.05, 23.277], [1.518, 8.745, 15.52], [10.164, 6.665, 19.08], [3.002, 2.344, 22.902], [7.685, 3.161, 16.356], [8.251, 8.741, 23.327], [1.249, 8.742, 23.327], [1.139, 0.022, 19.599], [1.307, 5.228, 19.683], [3.183, 6.388, 19.152], [3.001, 7.595, 22.903], [4.753, 8.74, 23.326], [1.252, 3.493, 23.329], [9.748, 2.242, 12.769], [8.252, 1.05, 23.276], [3.13, 9.584, 17.968], [4.751, 1.048, 23.271], [3.002, 3.817, 21.513], [10.002, 1.096, 21.32], [6.503, 7.593, 22.899], [10.001, 7.594, 22.9], [1.755, 3.358, 16.043], [0.976, 2.209, 12.608], [6.451, 9.815, 18.032], [10.318, 2.724, 18.206], [8.383, 8.577, 14.181], [2.782, 6.087, 11.547], [4.895, 7.559, 18.904], [3.342, 4.538, 15.664], [1.511, 7.67, 18.88], [7.319, 6.243, 15.874], [1.124, 1.759, 15.616], [9.799, -0.113, 17.608], [10.005, 7.933, 17.478], [10.274, 5.913, 14.588], [9.884, 1.706, 15.438], [9.664, 4.33, 14.699], [1.764, 1.47, 13.998], [9.252, 8.578, 12.54], [6.599, 1.616, 14.924], [5.758, 1.946, 17.614], [6.935, 5.506, 12.866], [2.43, 7.298, 15.268]]}, "run_times": ["melt and quench of 2 cells with the learned potential PET-MAD, 64 runs (166 atoms): 1,960 to 6,501 s each on 4 vCPUs (AMD EPYC, Intel Xeon).", "r²SCAN relaxation, 128 runs (166 atoms): 92 to 930 s each on 16 vCPUs (AMD EPYC, Intel Xeon).", "HSE06 single point, 4 runs (166 atoms): 463 to 975 s each on 16 vCPUs (AMD EPYC, Intel Xeon)."]}